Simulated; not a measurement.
{"formula": "Rb2CrO4", "space_group": "Pnma", "property": "relaxed structure and formation energy", "method": {"name": "r²SCAN", "program": "dft", "known_error": "On oxides and halides in our tests, it missed measured formation enthalpies by 0.07 eV per atom and volumes by 1% on average. Its competing phases and elements may have used any of our builds. Put on one zero, their energies agreed within 0.13 meV per atom in nine of ten, but about one magnetic run in fifty ended in another state."}, "notes": ["A learned potential took the relaxation's first steps, and DFT finished it. No distortion of lower symmetry was looked for, except any that an order of spins or orbitals brings, so the crystal may be unstable against one.", "The hull is built from a list of measured and predicted phases of these elements, in the same method. Most of those were relaxed by a learned potential and then loosely by DFT, which in a few left the potential's cell as it was.", "In our tests the cohesive energies of 22 transition metals missed by 0.4 eV per atom on average, and a compound carries its elements' errors in proportion.", "A label such as Rb1 counts that element's sites, in the structure's order.", "The formation energy is relative to bcc Rb, antiferromagnetic bcc Cr and O₂ molecules.", "In a chromate or an alkali metal's vanadate, the gap in r²SCAN can be too wide, as four were by 15 to 23% in our tests."], "caution": "Some of these results are doubtful; see the notes after them.", "structure": {"cell": {"a": 8.007, "b": 6.042, "c": 10.714}, "sites": [["Rb", "4c", 0.0161, 0.25, 0.1964], ["Rb", "4c", 0.3327, 0.25, 0.9106], ["Cr", "4c", 0.2666, 0.25, 0.5786], ["O", "4c", 0.2053, 0.25, 0.4319], ["O", "4c", 0.471, 0.25, 0.5863], ["O", "8d", 0.1928, 0.0279, 0.6476]], "relaxed_in": "r²SCAN", "before_relaxation": {"source": "a measured one from the Crystallography Open Database", "space_group": "Pnma", "cell": {"a": 7.976, "b": 6.057, "c": 10.692}, "sites": [["Rb", "4c", 0.0146, 0.25, 0.1978], ["Rb", "4c", 0.3321, 0.25, 0.9105], ["Cr", "4c", 0.2669, 0.25, 0.5788], ["O", "4c", 0.202, 0.25, 0.4342], ["O", "4c", 0.4715, 0.25, 0.5855], ["O", "8d", 0.1943, 0.0306, 0.649]]}}, "values": {"formation_energy_eV_per_atom": -2.148, "energy_above_hull_meV_per_atom": 0, "cohesive_energy_eV_per_atom": 4.48, "band_gap_eV": 3.42, "gap_is_direct": true, "least_direct_gap_eV": 3.42, "density_g_per_cm3": 3.68, "volume_Å3_per_atom": 18.51, "magnetic_order": "none", "dimensions_of_bonding": 3, "is_polar": false, "nearest_neighbours_Å": {"Cr–O": 1.64, "Rb–O": 2.84}, "neighbours": {"Rb1": "9 O at 2.84 to 3.25 Å", "Rb2": "10 O at 2.90 to 3.43 Å [1 more O at 3.65 Å]", "Cr": "4 O (3 at 1.64 and 1 at 1.65 Å) [CrO₄ tetrahedron]", "O1": "1 Cr at 1.65 Å and 5 Rb (4 at 2.84 to 3.04 and 1 at 3.43 Å)", "O2": "1 Cr at 1.64 Å and 4 Rb (1 at 2.90, 1 at 3.05 and 2 at 3.25 Å)", "O3": "1 Cr at 1.64 Å and 5 Rb at 2.90 to 3.32 Å"}, "shortest_distances_of_other_pairs_Å": {"Rb–Cr": 3.48, "Rb–Rb": 3.98}, "lowest_mixture_of_other_formulas": [{"formula": "Rb3CrO4", "space_group": "Pnma", "share_of_atoms": 0.49, "formation_energy_eV_per_atom": -2.012, "structure_is_from": "Alexandria"}, {"formula": "Rb2Cr2O7", "space_group": "C2/c", "share_of_atoms": 0.449, "formation_energy_eV_per_atom": -2.033, "structure_is_from": "the Materials Project"}, {"formula": "RbO2", "space_group": "Immm", "share_of_atoms": 0.061, "formation_energy_eV_per_atom": -0.936, "structure_is_by_analogy": true}], "energy_above_that_mixture_meV_per_atom": -193}, "measured": ["Measured at 293 K: a = 7.976 Å, b = 6.057 Å and c = 10.692 Å (Aleksovska et al., Acta Crystallographica B, 1998; COD 2105593). The relaxed volume is 0.3% larger. In the measured cell, the relaxed fractional coordinates put every atom within 0.04 Å of its measured place.", "The measured quadrupole coupling of its Rb atoms is 9.43 MHz, for ⁸⁷Rb, the larger of two sites' couplings, by nuclear magnetic resonance, on a single crystal (quoted by Bräuniger, Molecules, 2024).", "Measured: density 3.518 g/cm³ (orthorhombic).", "Measured: density 3.518 g/cm³ (298 K).", "Measured: formation enthalpy -1411 kJ/mol (orthorhombic, 298 K).", "Measured: formation enthalpy -1411 kJ/mol, or -2.089 eV/atom (orthorhombic, 298 K).", "Measured: volume 18.45 Å³/atom (293 K, diffraction).", "Measured: volume 18.61 Å³/atom (diffraction)."], "notes_on_the_results": {"notes": ["Another structure of this formula, one built by analogy with a form of Na₂CrO₄, in space group Cmcm, lies 31 meV per atom above the crystal.", "Not all of this formula's structures in our list were calculated, and another may lie nearer to the crystal in energy than the one that is 31 meV per atom higher.", "The relaxed crystal is itself among the listed phases, one from the Materials Project, and the Materials Project or the COD lists a sample in its space group.", "No moments survive from a start with parallel spins.", "The band gap is direct, at Γ."]}, "run_times": {"relaxation_and_ground_state": ["The learned potential PET-OMat, first guess at the structure, which DFT may not use (28 atoms): 10 s on 4 vCPUs (AMD EPYC).", "r²SCAN single point (28 atoms, 24 k-points, spin-polarised): 37 s on 4 vCPUs (AMD EPYC).", "r²SCAN single point (28 atoms, 72 k-points): 10 s on 16 vCPUs (AMD EPYC).", "r²SCAN relaxation (28 atoms, 24 k-points, 6 steps): 15 s on 16 vCPUs (AMD EPYC).", "r²SCAN single point with band energies (28 atoms, 24 k-points, bands at 42 k-points): 12 s on 16 vCPUs (AMD EPYC).", "r²SCAN single point with band energies (28 atoms, 24 k-points, bands at 4 k-points): 23 s on 4 vCPUs (AMD EPYC).", "Together these used 15 vCPU-minutes."]}}